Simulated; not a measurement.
{"series": "B on Zr's site in different crystals", "what_changes": "the host, in order of its band gap", "about": "These values are gathered from the members' own records, and the series may have further members that aren't given here. A pair of members is compared in the methods that have both. The methods disagree on it if two put it in opposite orders, each by more than any stated margin, and it's otherwise too close to tell if one is within that margin. Signs are counted likewise. A percentage is null where the mean size is within the margin. Agreement between methods doesn't show that they're right.", "quantities": [{"quantity": "the donor level, at which it stops being positive, in eV below the conduction-band bottom", "methods_and_checks": ["Each member is one guest atom in a supercell at one k-point, corrected for the cell's size, and usually by a larger cell in r²SCAN, which in narrow gaps has four. With VASP its structures were searched for in PBEsol and relaxed in r²SCAN, with rVV10 where that is named. The hybrids HSE06 and DD-RSH-CAM, in our DFT code, start mainly from those and from each other's, and r²SCAN's levels are set against HSE06's band edges, so the three aren't independent. Spin–orbit coupling is left out. Where an element has several sites, members may be on different ones. A value that isn't settled is left out, and the members' own records have further doubts. On 104 measured levels r²SCAN was 14% of the gap off on average, which passed our mark. It missed on 3d metals on a site and in Ge. On 105 measured levels HSE06 was 13% of the gap off on average, which passed our mark. It missed on 3d metals on a site, on interstitials and in Ge. On 98 measured levels DD-RSH-CAM was 16% of the gap off on average, which passed our mark. It missed on 3d metals on a site, on interstitials, in Ge, on single acceptors, on interstitial hydrogen and on 3d metals. The tests of the method as it's run here weren't blind: the calculation, and our rules for which values count, were refined after results on those cases had been seen, though nothing was fitted to them. In earlier blind tests against measurement, all three passed our mark on hydrogen and missed it on single donors, and r²SCAN passed it on 3d metals and missed it on single acceptors. A level in the gap is never negative, so the tally of signs says nothing here."], "members": [{"member": "PbZrO3 (Pbam)", "note": "It is (+1/−1) in r²SCAN and HSE06. It isn't settled in DD-RSH-CAM. The host is probably unstable at 0 K.", "r²SCAN": 3.12, "HSE06": 3.25}, {"member": "HfZrO4 (Cmmm)", "note": "It is (+3/0) in r²SCAN and DD-RSH-CAM. It is (+3/−1) in HSE06. It rests on a trapped carrier's orbital in r²SCAN.", "r²SCAN": 4.41, "HSE06": 4.27, "DD-RSH-CAM": 4.69}, {"member": "HfZrO4 (P-1)", "note": "It is (+3/0) in r²SCAN and DD-RSH-CAM. It is (+3/−1) in HSE06. It rests on a trapped carrier's orbital in r²SCAN.", "r²SCAN": 4.59, "HSE06": 4.45, "DD-RSH-CAM": 4.83}, {"member": "ZrO2 (Pca2_1)", "note": "It is (+1/−1) in each method.", "r²SCAN": 4.33, "HSE06": 4.24, "DD-RSH-CAM": 4.58}, {"member": "HfZrO4 (P2_1)", "note": "It is (+3/0) in r²SCAN and DD-RSH-CAM. It is (+2/−1) in HSE06. It rests on a trapped carrier's orbital in r²SCAN.", "r²SCAN": 4.81, "HSE06": 4.62, "DD-RSH-CAM": 4.91}, {"member": "ZrO2 (P4_2/nmc)", "note": "It is (+3/−1) in each method.", "r²SCAN": 4.09, "HSE06": 4.0, "DD-RSH-CAM": 4.33}, {"member": "ZrSiO4 (I4_1/amd)", "note": "It is (+1/−1) in HSE06. It isn't settled in r²SCAN.", "HSE06": 5.14, "DD-RSH-CAM": 5.8}], "agreement": {"margin": 0.05, "all methods": {"on_each_member's_sign": {"agree": 7, "disagree": 0}, "on_each_pair's_order": {"agree": 19, "disagree": 0, "too_close_to_tell": 1}}, "r²SCAN against HSE06": {"on_each_member's_sign": {"agree": 6, "disagree": 0}, "on_each_pair's_order": {"agree": 14, "disagree": 0, "too_close_to_tell": 1}, "mean_difference": 0.0867, "mean_absolute_difference_as_percent_of_the_mean_size": 3.1, "mean_absolute_difference_in_changes_between_members_as_percent_of_their_mean_size": 21.9}, "DD-RSH-CAM against HSE06": {"on_each_member's_sign": {"agree": 6, "disagree": 0}, "on_each_pair's_order": {"agree": 14, "disagree": 0, "too_close_to_tell": 1}, "mean_difference": 0.403, "mean_absolute_difference_as_percent_of_the_mean_size": 9.1, "mean_absolute_difference_in_changes_between_members_as_percent_of_their_mean_size": 30.8}}}, {"quantity": "the acceptor level, at which it turns negative, in eV above the valence-band top", "methods_and_checks": ["Each member is one guest atom in a supercell at one k-point, corrected for the cell's size, and usually by a larger cell in r²SCAN, which in narrow gaps has four. With VASP its structures were searched for in PBEsol and relaxed in r²SCAN, with rVV10 where that is named. The hybrids HSE06 and DD-RSH-CAM, in our DFT code, start mainly from those and from each other's, and r²SCAN's levels are set against HSE06's band edges, so the three aren't independent. Spin–orbit coupling is left out. Where an element has several sites, members may be on different ones. A value that isn't settled is left out, and the members' own records have further doubts. On 104 measured levels r²SCAN was 14% of the gap off on average, which passed our mark. It missed on 3d metals on a site and in Ge. On 105 measured levels HSE06 was 13% of the gap off on average, which passed our mark. It missed on 3d metals on a site, on interstitials and in Ge. On 98 measured levels DD-RSH-CAM was 16% of the gap off on average, which passed our mark. It missed on 3d metals on a site, on interstitials, in Ge, on single acceptors, on interstitial hydrogen and on 3d metals. The tests of the method as it's run here weren't blind: the calculation, and our rules for which values count, were refined after results on those cases had been seen, though nothing was fitted to them. In earlier blind tests against measurement, all three passed our mark on hydrogen and missed it on single donors, and r²SCAN passed it on 3d metals and missed it on single acceptors. A level in the gap is never negative, so the tally of signs says nothing here."], "members": [{"member": "PbZrO3 (Pbam)", "note": "It is (+1/−1) in r²SCAN and HSE06. It isn't settled in DD-RSH-CAM. The host is probably unstable at 0 K.", "r²SCAN": 0.73, "HSE06": 0.68}, {"member": "HfZrO4 (Cmmm)", "note": "It is (+3/−1) in HSE06. It rests on a trapped carrier's orbital in r²SCAN.", "r²SCAN": 1.02, "HSE06": 1.09, "DD-RSH-CAM": 1.9}, {"member": "HfZrO4 (P-1)", "note": "It is (+3/−1) in HSE06. It rests on a trapped carrier's orbital in r²SCAN.", "r²SCAN": 1.07, "HSE06": 1.0, "DD-RSH-CAM": 1.74}, {"member": "ZrO2 (Pca2_1)", "note": "It is (+1/−1) in each method.", "r²SCAN": 1.16, "HSE06": 1.28, "DD-RSH-CAM": 1.9}, {"member": "HfZrO4 (P2_1)", "note": "It is (+2/−1) in HSE06. It rests on a trapped carrier's orbital in r²SCAN.", "r²SCAN": 1.12, "HSE06": 1.12, "DD-RSH-CAM": 1.81}, {"member": "ZrO2 (P4_2/nmc)", "note": "It is (+3/−1) in each method.", "r²SCAN": 1.62, "HSE06": 1.7, "DD-RSH-CAM": 2.31}, {"member": "ZrSiO4 (I4_1/amd)", "note": "It is (+1/−1) in HSE06. It rests on a trapped carrier's orbital in r²SCAN.", "r²SCAN": 1.75, "HSE06": 1.32, "DD-RSH-CAM": 2.43}], "agreement": {"margin": 0.05, "all methods": {"on_each_member's_sign": {"agree": 7, "disagree": 0}, "on_each_pair's_order": {"agree": 14, "disagree": 2, "too_close_to_tell": 5}}, "HSE06 against r²SCAN": {"on_each_member's_sign": {"agree": 7, "disagree": 0}, "on_each_pair's_order": {"agree": 15, "disagree": 1, "too_close_to_tell": 5}, "mean_difference": -0.04, "mean_absolute_difference_as_percent_of_the_mean_size": 9.7, "mean_absolute_difference_in_changes_between_members_as_percent_of_their_mean_size": 47.6}, "DD-RSH-CAM against r²SCAN": {"on_each_member's_sign": {"agree": 6, "disagree": 0}, "on_each_pair's_order": {"agree": 10, "disagree": 1, "too_close_to_tell": 4}, "mean_difference": 0.725, "mean_absolute_difference_as_percent_of_the_mean_size": 56.2, "mean_absolute_difference_in_changes_between_members_as_percent_of_their_mean_size": 23.0}}}, {"quantity": "formation energy from the elements at 0 K, with the Fermi level in mid-gap, in eV", "methods_and_checks": ["The guest comes from its element at 0 K, and any atom that it replaces returns to its own, so no compound limits their chemical potentials. The Fermi level is in the middle of HSE06's gap, and each method has its own lowest charge there. The elements have r²SCAN's structures and magnetic orders in each method, but for weak moments and moves worth under 0.05 eV, and any change that r²SCAN found in a larger supercell is added in each. Unless it's noted otherwise, the r²SCAN and rev-vdW-DF2 values are VASP's, shifted by our DFT code's difference from it on single points in r²SCAN. The HSE06 value comes from the same code and supercells as its levels, with no dispersion forces. The rev-vdW-DF2 value comes from single points in VASP on r²SCAN's structures and spins, at each charge within 0.5 eV of the lowest in r²SCAN. HSE06's and rev-vdW-DF2's formation energies haven't been checked against measurements."], "members": [{"member": "PbZrO3 (Pbam)", "note": "HSE06's value rests on elemental Zr, and a hybrid is poorly suited to a metal with partly filled d bands. The host is probably unstable at 0 K.", "r²SCAN": 5.03, "HSE06": 4.73, "rev-vdW-DF2": 4.83}, {"member": "ZrO2 (P2_1/c)", "note": "HSE06's value rests on elemental Zr, and a hybrid is poorly suited to a metal with partly filled d bands.", "r²SCAN": 5.62, "HSE06": 5.4, "rev-vdW-DF2": 5.28}, {"member": "HfZrO4 (Cmmm)", "note": "HSE06's value rests on elemental Zr, and a hybrid is poorly suited to a metal with partly filled d bands.", "r²SCAN": 5.99, "HSE06": 5.9, "rev-vdW-DF2": 5.58}, {"member": "HfZrO4 (P-1)", "note": "HSE06's value rests on elemental Zr, and a hybrid is poorly suited to a metal with partly filled d bands.", "r²SCAN": 5.59, "HSE06": 5.39, "rev-vdW-DF2": 5.27}, {"member": "ZrO2 (Pca2_1)", "note": "HSE06's value rests on elemental Zr, and a hybrid is poorly suited to a metal with partly filled d bands.", "r²SCAN": 5.6, "HSE06": 5.42, "rev-vdW-DF2": 5.23}, {"member": "HfZrO4 (P2_1)", "note": "HSE06's value rests on elemental Zr, and a hybrid is poorly suited to a metal with partly filled d bands.", "r²SCAN": 5.58, "HSE06": 5.41, "rev-vdW-DF2": 5.25}, {"member": "ZrO2 (P4_2/nmc)", "note": "HSE06's value rests on elemental Zr, and a hybrid is poorly suited to a metal with partly filled d bands.", "r²SCAN": 6.02, "HSE06": 5.76, "rev-vdW-DF2": 5.66}, {"member": "ZrSiO4 (I4_1/amd)", "note": "HSE06's value rests on elemental Zr, and a hybrid is poorly suited to a metal with partly filled d bands.", "r²SCAN": 8.42, "HSE06": 8.2, "rev-vdW-DF2": 7.97}], "agreement": {"margin": 0.1, "all methods": {"on_each_member's_sign": {"agree": 8, "disagree": 0}, "on_each_pair's_order": {"agree": 21, "disagree": 0, "too_close_to_tell": 7}}, "HSE06 against r²SCAN": {"on_each_member's_sign": {"agree": 8, "disagree": 0}, "on_each_pair's_order": {"agree": 21, "disagree": 0, "too_close_to_tell": 7}, "mean_difference": -0.205, "mean_absolute_difference_as_percent_of_the_mean_size": 3.4, "mean_absolute_difference_in_changes_between_members_as_percent_of_their_mean_size": 7.6}, "rev-vdW-DF2 against r²SCAN": {"on_each_member's_sign": {"agree": 8, "disagree": 0}, "on_each_pair's_order": {"agree": 21, "disagree": 0, "too_close_to_tell": 7}, "mean_difference": -0.347, "mean_absolute_difference_as_percent_of_the_mean_size": 5.8, "mean_absolute_difference_in_changes_between_members_as_percent_of_their_mean_size": 8.6}}}]}